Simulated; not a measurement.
{"material": "amorphous La₀.₅Ta₀.₅O₁.₂₂N₀.₅₂ on GaN", "family": "amorphous insulators on GaN and silicon carbide", "design": {"channel": "GaN", "host": "Ta", "guest": "La", "share": 0.5, "nitrogen": 0.3}, "what": "one periodic stack of amorphous La₀.₅Ta₀.₅O₁.₂₂N₀.₅₂ and GaN(0001), with two interfaces", "formula": "Ga120La19Ta19H18N142O52", "method": "Quenched from the melt with the learned potential PET-MAD, and partly relaxed in r²SCAN with the channel's inner planes held. The barriers use this stack's line-up, HSE06 edges for the channel, and dielectric-dependent PBE0 edges for the vibrating glass. The channel is two mirrored halves, whose backs are capped with hydrogen and face each other across a gap.", "check_against_measurements": {"summary": "Barriers for holes were compared with 18 photoemission values from three groups, mostly of simple oxides on GaN. A change of insulator within one group's values was 0.63 eV off, against 1.03 eV for predicting no change, but among the metal oxides alone it was hardly better than predicting no change. Barriers for electrons failed the same check (1.6 eV off, no better than no change), and oxynitrides, the interface's own dipole and the other properties are unchecked.", "properties": {"barrier for holes": {"bar": "missed, with an error in a change of 0.63 eV, where 0.5 was allowed and predicting no change gives 1.03", "least_change_taken_as_resolved": "0.65 eV"}}, "failed": {"barrier for electrons": "an error in a change of 1.63 eV, against a bar of 0.50 and 1.60 for predicting no change"}}, "known_limit": "Against 12 measured cases on GaN and SiC, ten of this method's conduction edges were within about 0.8 eV, as often high as low. MgO's was about 3 eV too low, and that of an oxide of Al and Ti 1.5 eV too high. So a change in the barrier for electrons between insulators was no better than predicting none.", "caveats": ["By our own rule, a cell is partly crystallised if its cations' strongest Bragg peak is over half a perfect crystal's. Glassy ones have 0.15 to 0.4 of it, and some lie between.", "The hybrid's gaps of these glasses can miss those of real films by about 2 eV either way. Silica's is 9.9 eV against a measured 8.9 (Afanas'ev and Stesmans, 2000), and MgO's barriers on GaN are 2.3 eV for holes and 0.1 for electrons, against a measured 1.2 and 2.8 (Supardan and colleagues, 2019)."], "against_photoemission": "This very pair wasn't compared. In the check's La₂O₃ on GaN, the barrier for holes is 0.97 eV below one group's measured value. In the check's Ta₂O₅ on GaN, the insulator's conduction edge over the channel's valence edge is 0.78 eV above one group's measured value, and the barrier for holes is 0.44 eV above one group's measured value. Nitrogen moves the valence edge, and this design may miss by another amount.", "quench_ps": 13.8, "partly_crystallised": false, "strongest_bragg_peak_of_the_cations": 0.341, "barriers_ev": {"electrons": 1.778, "holes": -0.682}, "r2scan_gap_at_one_k_point_ev": 1.006, "largest_force_left_ev_angstrom": 0.381, "structure_from_learned_potential": {"lattice_angstrom": [[9.567, 5.524, 0.0], [-9.567, 5.524, 0.0], [0.0, 0.0, 47.751]], "sites_fractional": [["Ga", 0.0036, 0.5079, 0.5855], ["Ga", 0.1687, 0.8363, 0.5893], ["Ga", 0.0022, 0.9978, 0.5862], ["Ga", 0.1675, 0.3364, 0.5803], ["Ga", 0.3292, 0.666, 0.5873], ["Ga", 0.3407, 0.1909, 0.5882], ["Ga", 0.4875, 0.4803, 0.588], ["Ga", 0.6662, 0.831, 0.5936], ["Ga", 0.499, 0.004, 0.5797], ["Ga", 0.6685, 0.3353, 0.5861], ["Ga", 0.8293, 0.6653, 0.587], ["Ga", 0.8341, 0.1653, 0.5926], ["N", 0.1692, 0.673, 0.5729], ["N", 0.3328, 0.0117, 0.5762], ["N", 0.1671, 0.169, 0.5731], ["N", 0.3348, 0.5028, 0.5733], ["N", 0.5003, 0.8344, 0.5758], ["N", 0.5078, 0.334, 0.5707], ["N", 0.6551, 0.6602, 0.577], ["N", 0.8317, 0.9983, 0.5767], ["N", 0.6716, 0.1666, 0.574], ["N", 0.8349, 0.5031, 0.5731], ["N", 0.0001, 0.8307, 0.5734], ["N", 0.9977, 0.3333, 0.5748], ["Ga", 0.1669, 0.6678, 0.5327], ["Ga", 0.3307, 0.0012, 0.533], ["Ga", 0.1666, 0.1653, 0.532], ["Ga", 0.3355, 0.5018, 0.5321], ["Ga", 0.501, 0.8315, 0.5332], ["Ga", 0.5011, 0.3336, 0.5316], ["Ga", 0.665, 0.666, 0.5346], ["Ga", 0.8322, 0.9997, 0.5347], ["Ga", 0.6698, 0.1689, 0.5326], ["Ga", 0.8332, 0.5011, 0.5327], ["Ga", 0.9999, 0.8322, 0.5331], ["Ga", 0.9975, 0.3326, 0.5328], ["N", 0.0, 0.5, 0.5198], ["N", 0.1667, 0.8333, 0.5198], ["N", 0.0, 0.0, 0.5198], ["N", 0.1667, 0.3333, 0.5198], ["N", 0.3333, 0.6667, 0.5198], ["N", 0.3333, 0.1667, 0.5198], ["N", 0.5, 0.5, 0.5198], ["N", 0.6667, 0.8333, 0.5198], ["N", 0.5, 0.0, 0.5198], ["N", 0.6667, 0.3333, 0.5198], ["N", 0.8333, 0.6667, 0.5198], ["N", 0.8333, 0.1667, 0.5198], ["Ga", 0.0, 0.5, 0.4788], ["Ga", 0.1667, 0.8333, 0.4788], ["Ga", 0.0, 0.0, 0.4788], ["Ga", 0.1667, 0.3333, 0.4788], ["Ga", 0.3333, 0.6667, 0.4788], ["Ga", 0.3333, 0.1667, 0.4788], ["Ga", 0.5, 0.5, 0.4788], ["Ga", 0.6667, 0.8333, 0.4788], ["Ga", 0.5, 0.0, 0.4788], ["Ga", 0.6667, 0.3333, 0.4788], ["Ga", 0.8333, 0.6667, 0.4788], ["Ga", 0.8333, 0.1667, 0.4788], ["N", 0.1667, 0.6667, 0.4654], ["N", 0.3333, 1.0, 0.4654], ["N", 0.1667, 0.1667, 0.4654], ["N", 0.3333, 0.5, 0.4654], ["N", 0.5, 0.8333, 0.4654], ["N", 0.5, 0.3333, 0.4654], ["N", 0.6667, 0.6667, 0.4654], ["N", 0.8333, 1.0, 0.4654], ["N", 0.6667, 0.1667, 0.4654], ["N", 0.8333, 0.5, 0.4654], ["N", 0.0, 0.8333, 0.4654], ["N", 1.0, 0.3333, 0.4654], ["Ga", 0.1667, 0.6667, 0.4244], ["Ga", 0.3333, 1.0, 0.4244], ["Ga", 0.1667, 0.1667, 0.4244], ["Ga", 0.3333, 0.5, 0.4244], ["Ga", 0.5, 0.8333, 0.4244], ["Ga", 0.5, 0.3333, 0.4244], ["Ga", 0.6667, 0.6667, 0.4244], ["Ga", 0.8333, 1.0, 0.4244], ["Ga", 0.6667, 0.1667, 0.4244], ["Ga", 0.8333, 0.5, 0.4244], ["Ga", 0.0, 0.8333, 0.4244], ["Ga", 1.0, 0.3333, 0.4244], ["N", 0.0, 0.5, 0.411], ["N", 0.1667, 0.8333, 0.411], ["N", 0.0, 0.0, 0.411], ["N", 0.1667, 0.3333, 0.411], ["N", 0.3333, 0.6667, 0.411], ["N", 0.3333, 0.1667, 0.411], ["N", 0.5, 0.5, 0.411], ["N", 0.6667, 0.8333, 0.411], ["N", 0.5, 0.0, 0.411], ["N", 0.6667, 0.3333, 0.411], ["N", 0.8333, 0.6667, 0.411], ["N", 0.8333, 0.1667, 0.411], ["Ga", 0.0, 0.5, 0.37], ["Ga", 0.1667, 0.8333, 0.37], ["Ga", 0.0, 0.0, 0.37], ["Ga", 0.1667, 0.3333, 0.37], ["Ga", 0.3333, 0.6667, 0.37], ["Ga", 0.3333, 0.1667, 0.37], ["Ga", 0.5, 0.5, 0.37], ["Ga", 0.6667, 0.8333, 0.37], ["Ga", 0.5, 0.0, 0.37], ["Ga", 0.6667, 0.3333, 0.37], ["Ga", 0.8333, 0.6667, 0.37], ["Ga", 0.8333, 0.1667, 0.37], ["N", 0.1667, 0.6667, 0.3566], ["N", 0.3333, 1.0, 0.3566], ["N", 0.1667, 0.1667, 0.3566], ["N", 0.3333, 0.5, 0.3566], ["N", 0.5, 0.8333, 0.3566], ["N", 0.5, 0.3333, 0.3566], ["N", 0.6667, 0.6667, 0.3566], ["N", 0.8333, 1.0, 0.3566], ["N", 0.6667, 0.1667, 0.3566], ["N", 0.8333, 0.5, 0.3566], ["N", 0.0, 0.8333, 0.3566], ["N", 1.0, 0.3333, 0.3566], ["H", 0.3333, 1.0, 0.3353], ["H", 0.1667, 0.1667, 0.3353], ["H", 0.3333, 0.5, 0.3353], ["H", 0.5, 0.8333, 0.3353], ["H", 0.6667, 0.6667, 0.3353], ["H", 0.6667, 0.1667, 0.3353], ["H", 0.8333, 0.5, 0.3353], ["H", 0.0, 0.8333, 0.3353], ["H", 1.0, 0.3333, 0.3353], ["Ga", 0.9995, 0.4979, 0.0049], ["Ga", 0.1698, 0.8297, 0.0023], ["Ga", 0.0059, 0.0076, 0.9991], ["Ga", 0.1671, 0.335, 0.001], ["Ga", 0.3308, 0.6634, 0.9971], ["Ga", 0.3363, 0.162, 0.9954], ["Ga", 0.499, 0.4935, 0.9962], ["Ga", 0.6673, 0.8269, 0.9954], ["Ga", 0.4972, 0.9956, 0.0064], ["Ga", 0.6728, 0.3377, 0.9998], ["Ga", 0.837, 0.6696, 0.0015], ["Ga", 0.835, 0.1612, 0.0073], ["N", 0.1699, 0.6633, 0.0149], ["N", 0.335, 0.002, 0.0145], ["N", 0.1753, 0.1711, 0.0123], ["N", 0.3362, 0.5013, 0.0122], ["N", 0.5004, 0.8289, 0.0109], ["N", 0.5007, 0.3275, 0.0114], ["N", 0.6635, 0.6618, 0.0124], ["N", 0.83, 0.9927, 0.0138], ["N", 0.6672, 0.1652, 0.0125], ["N", 0.8334, 0.5008, 0.0152], ["N", 0.0067, 0.8393, 0.0137], ["N", 0.9986, 0.3286, 0.0155], ["Ga", 0.1686, 0.667, 0.0553], ["Ga", 0.3321, 0.0015, 0.0554], ["Ga", 0.1684, 0.167, 0.0537], ["Ga", 0.3349, 0.5007, 0.0536], ["Ga", 0.5003, 0.83, 0.0541], ["Ga", 0.4989, 0.3328, 0.0531], ["Ga", 0.6652, 0.6652, 0.0534], ["Ga", 0.8327, 0.9962, 0.0549], ["Ga", 0.6667, 0.1682, 0.0558], ["Ga", 0.8327, 0.5007, 0.0555], ["Ga", 0.0007, 0.8343, 0.0546], ["Ga", 0.0017, 0.3337, 0.0563], ["N", 0.0, 0.5, 0.0678], ["N", 0.1667, 0.8333, 0.0678], ["N", 0.0, 0.0, 0.0678], ["N", 0.1667, 0.3333, 0.0678], ["N", 0.3333, 0.6667, 0.0678], ["N", 0.3333, 0.1667, 0.0678], ["N", 0.5, 0.5, 0.0678], ["N", 0.6667, 0.8333, 0.0678], ["N", 0.5, 0.0, 0.0678], ["N", 0.6667, 0.3333, 0.0678], ["N", 0.8333, 0.6667, 0.0678], ["N", 0.8333, 0.1667, 0.0678], ["Ga", 0.0, 0.5, 0.1088], ["Ga", 0.1667, 0.8333, 0.1088], ["Ga", 0.0, 0.0, 0.1088], ["Ga", 0.1667, 0.3333, 0.1088], ["Ga", 0.3333, 0.6667, 0.1088], ["Ga", 0.3333, 0.1667, 0.1088], ["Ga", 0.5, 0.5, 0.1088], ["Ga", 0.6667, 0.8333, 0.1088], ["Ga", 0.5, 0.0, 0.1088], ["Ga", 0.6667, 0.3333, 0.1088], ["Ga", 0.8333, 0.6667, 0.1088], ["Ga", 0.8333, 0.1667, 0.1088], ["N", 0.1667, 0.6667, 0.1222], ["N", 0.3333, 1.0, 0.1222], ["N", 0.1667, 0.1667, 0.1222], ["N", 0.3333, 0.5, 0.1222], ["N", 0.5, 0.8333, 0.1222], ["N", 0.5, 0.3333, 0.1222], ["N", 0.6667, 0.6667, 0.1222], ["N", 0.8333, 1.0, 0.1222], ["N", 0.6667, 0.1667, 0.1222], ["N", 0.8333, 0.5, 0.1222], ["N", 0.0, 0.8333, 0.1222], ["N", 1.0, 0.3333, 0.1222], ["Ga", 0.1667, 0.6667, 0.1632], ["Ga", 0.3333, 1.0, 0.1632], ["Ga", 0.1667, 0.1667, 0.1632], ["Ga", 0.3333, 0.5, 0.1632], ["Ga", 0.5, 0.8333, 0.1632], ["Ga", 0.5, 0.3333, 0.1632], ["Ga", 0.6667, 0.6667, 0.1632], ["Ga", 0.8333, 1.0, 0.1632], ["Ga", 0.6667, 0.1667, 0.1632], ["Ga", 0.8333, 0.5, 0.1632], ["Ga", 0.0, 0.8333, 0.1632], ["Ga", 1.0, 0.3333, 0.1632], ["N", 0.0, 0.5, 0.1766], ["N", 0.1667, 0.8333, 0.1766], ["N", 0.0, 0.0, 0.1766], ["N", 0.1667, 0.3333, 0.1766], ["N", 0.3333, 0.6667, 0.1766], ["N", 0.3333, 0.1667, 0.1766], ["N", 0.5, 0.5, 0.1766], ["N", 0.6667, 0.8333, 0.1766], ["N", 0.5, 0.0, 0.1766], ["N", 0.6667, 0.3333, 0.1766], ["N", 0.8333, 0.6667, 0.1766], ["N", 0.8333, 0.1667, 0.1766], ["Ga", 0.0, 0.5, 0.2176], ["Ga", 0.1667, 0.8333, 0.2176], ["Ga", 0.0, 0.0, 0.2176], ["Ga", 0.1667, 0.3333, 0.2176], ["Ga", 0.3333, 0.6667, 0.2176], ["Ga", 0.3333, 0.1667, 0.2176], ["Ga", 0.5, 0.5, 0.2176], ["Ga", 0.6667, 0.8333, 0.2176], ["Ga", 0.5, 0.0, 0.2176], ["Ga", 0.6667, 0.3333, 0.2176], ["Ga", 0.8333, 0.6667, 0.2176], ["Ga", 0.8333, 0.1667, 0.2176], ["N", 0.1667, 0.6667, 0.231], ["N", 0.3333, 1.0, 0.231], ["N", 0.1667, 0.1667, 0.231], ["N", 0.3333, 0.5, 0.231], ["N", 0.5, 0.8333, 0.231], ["N", 0.5, 0.3333, 0.231], ["N", 0.6667, 0.6667, 0.231], ["N", 0.8333, 1.0, 0.231], ["N", 0.6667, 0.1667, 0.231], ["N", 0.8333, 0.5, 0.231], ["N", 0.0, 0.8333, 0.231], ["N", 1.0, 0.3333, 0.231], ["H", 0.3333, 1.0, 0.2523], ["H", 0.1667, 0.1667, 0.2523], ["H", 0.3333, 0.5, 0.2523], ["H", 0.5, 0.8333, 0.2523], ["H", 0.6667, 0.6667, 0.2523], ["H", 0.6667, 0.1667, 0.2523], ["H", 0.8333, 0.5, 0.2523], ["H", 0.0, 0.8333, 0.2523], ["H", 1.0, 0.3333, 0.2523], ["O", 0.3147, 0.6353, 0.957], ["O", 0.9352, 0.9983, 0.7824], ["N", 0.0157, 0.6841, 0.6727], ["Ta", 0.145, 0.5019, 0.9413], ["O", 0.6774, 0.0013, 0.6938], ["O", 0.2566, 0.8499, 0.894], ["O", 0.4792, 0.459, 0.9583], ["Ta", 0.1859, 0.6655, 0.6523], ["N", 0.7133, 0.2056, 0.8164], ["O", 0.999, 0.491, 0.9668], ["N", 0.7276, 0.504, 0.9146], ["O", 0.6932, 0.5772, 0.6829], ["Ta", 0.5974, 0.1833, 0.8479], ["O", 0.2145, 0.2203, 0.8421], ["N", 0.8648, 0.6851, 0.9621], ["O", 0.1416, 0.4236, 0.7387], ["O", 0.8344, 0.6998, 0.6254], ["N", 0.8328, 0.1885, 0.6323], ["O", 0.3816, 0.3355, 0.6166], ["Ta", 0.6366, 0.9785, 0.7359], ["O", 0.0891, 0.8824, 0.929], ["Ta", 0.2995, 0.9111, 0.7616], ["La", 0.6666, 0.0034, 0.9024], ["O", 0.9967, 0.5117, 0.6243], ["N", 0.3236, 0.7161, 0.841], ["Ta", 0.9696, 0.6713, 0.7597], ["La", 0.7885, 0.0282, 0.8132], ["O", 0.9965, 0.151, 0.7052], ["O", 0.6285, 0.767, 0.8229], ["La", 0.5542, 0.2642, 0.9232], ["La", 0.7166, 0.587, 0.8329], ["O", 0.9009, 0.5067, 0.7312], ["Ta", 0.1653, 0.6003, 0.81], ["O", 0.0401, 0.5197, 0.8385], ["La", 0.5706, 0.6027, 0.9216], ["O", 0.1591, 0.8479, 0.8389], ["Ta", 0.0024, 0.8182, 0.6441], ["O", 0.1594, 0.7656, 0.734], ["La", 0.5681, 0.9847, 0.6531], ["O", 0.2013, 0.2194, 0.7622], ["O", 0.5397, 0.9693, 0.8557], ["Ta", 0.3974, 0.329, 0.8585], ["La", 0.2779, 0.6551, 0.7172], ["O", 0.165, 0.4188, 0.9092], ["Ta", 0.3234, 0.8846, 0.8577], ["N", 0.4576, 0.5228, 0.854], ["Ta", 0.855, 0.5288, 0.9424], ["O", 0.823, 0.8255, 0.9072], ["O", 0.4772, 0.017, 0.9249], ["Ta", 0.8575, 0.5799, 0.6966], ["O", 0.7167, 0.3541, 0.9615], ["O", 0.0143, 0.5486, 0.9179], ["O", 0.9633, 0.2251, 0.8423], ["La", 0.7348, 0.8103, 0.6797], ["O", 0.05, 0.0015, 0.623], ["O", 0.386, 0.0825, 0.8533], ["N", 0.6952, 0.228, 0.8827], ["Ta", 0.87, 0.855, 0.9453], ["La", 0.0132, 0.0078, 0.7378], ["La", 0.9368, 0.3164, 0.7115], ["N", 0.9811, 0.9186, 0.6755], ["O", 0.6542, 0.8433, 0.6319], ["La", 0.1758, 0.2024, 0.9315], ["N", 0.9363, 0.9562, 0.8461], ["N", 0.3357, 0.7965, 0.6743], ["O", 0.911, 0.1386, 0.8961], ["O", 0.7935, 0.6108, 0.7804], ["La", 0.6277, 0.6933, 0.7673], ["N", 0.3279, 0.1179, 0.9554], ["Ta", 0.2791, 0.9424, 0.9373], ["O", 0.2814, 0.1913, 0.6754], ["La", 0.2719, 0.9748, 0.689], ["O", 0.8668, 0.6094, 0.8607], ["N", 0.225, 0.4733, 0.7993], ["O", 0.2926, 0.6361, 0.6243], ["Ta", 0.2691, 0.4224, 0.7659], ["La", 0.0071, 0.8142, 0.8824], ["O", 0.1352, 0.3507, 0.963], ["O", 0.7648, 0.1691, 0.7456], ["N", 0.5586, 0.3437, 0.8403], ["La", 0.1284, 0.017, 0.8114], ["O", 0.135, 0.0828, 0.8909], ["La", 0.9439, 0.3869, 0.8754], ["O", 0.4452, 0.4117, 0.7737], ["Ta", 0.8334, 0.3607, 0.6419], ["O", 0.2471, 0.8275, 0.9675], ["N", 0.7981, 0.3881, 0.6803], ["O", 0.4073, 0.3253, 0.898], ["Ta", 0.0219, 0.1243, 0.8659], ["O", 0.6898, 0.8319, 0.7272], ["O", 0.6365, 0.9113, 0.7728], ["N", 0.9923, 0.035, 0.9607], ["Ta", 0.3919, 0.2215, 0.759], ["O", 0.4083, 0.5973, 0.7479], ["N", 0.6705, 0.3413, 0.6248], ["Ta", 0.4862, 0.7066, 0.8509], ["O", 0.2743, 0.0648, 0.7333], ["O", 0.5447, 0.7662, 0.8877], ["La", 0.5154, 0.3338, 0.6617], ["O", 0.8842, 0.728, 0.7258], ["O", 0.0901, 0.8637, 0.7729], ["La", 0.0812, 0.1605, 0.6604], ["O", 0.5705, 0.2908, 0.7449], ["N", 0.0142, 0.5591, 0.7819], ["O", 0.1306, 0.507, 0.6784], ["N", 0.4435, 0.9269, 0.7349], ["O", 0.2892, 0.78, 0.7867], ["N", 0.3687, 0.0854, 0.7853], ["La", 0.752, 0.3378, 0.777], ["N", 0.1728, 0.8262, 0.6288], ["O", 0.4773, 0.1144, 0.6672], ["N", 0.6847, 0.8161, 0.9563]]}, "structure_after_r2scan": {"lattice_angstrom": [[9.567, 5.524, 0.0], [-9.567, 5.524, 0.0], [0.0, 0.0, 47.751]], "sites_fractional": [["Ga", 0.0039, 0.5073, 0.5859], ["Ga", 0.1679, 0.8357, 0.5894], ["Ga", 0.0016, 0.9983, 0.5862], ["Ga", 0.1686, 0.3366, 0.5815], ["Ga", 0.3296, 0.6668, 0.5881], ["Ga", 0.3403, 0.1903, 0.5883], ["Ga", 0.4877, 0.4809, 0.5881], ["Ga", 0.6647, 0.8323, 0.5929], ["Ga", 0.4994, 0.0035, 0.5802], ["Ga", 0.6697, 0.3357, 0.5866], ["Ga", 0.8291, 0.6667, 0.5875], ["Ga", 0.8344, 0.1642, 0.593], ["N", 0.1693, 0.6724, 0.5731], ["N", 0.3332, 0.0114, 0.5759], ["N", 0.1676, 0.1696, 0.573], ["N", 0.3349, 0.5036, 0.5736], ["N", 0.4982, 0.8335, 0.5749], ["N", 0.5083, 0.3342, 0.571], ["N", 0.6553, 0.6608, 0.5766], ["N", 0.8319, 0.9989, 0.5761], ["N", 0.6719, 0.1665, 0.5741], ["N", 0.8359, 0.5045, 0.5732], ["N", 0.0, 0.8315, 0.5733], ["N", 0.9987, 0.3333, 0.5747], ["Ga", 0.1669, 0.6678, 0.5331], ["Ga", 0.3308, 0.0014, 0.5334], ["Ga", 0.1666, 0.1657, 0.5323], ["Ga", 0.3351, 0.5018, 0.5326], ["Ga", 0.5005, 0.8314, 0.5334], ["Ga", 0.5013, 0.3337, 0.5319], ["Ga", 0.6649, 0.666, 0.5348], ["Ga", 0.8322, 0.9999, 0.5349], ["Ga", 0.6698, 0.1688, 0.533], ["Ga", 0.8335, 0.5015, 0.5331], ["Ga", 0.9998, 0.8322, 0.5333], ["Ga", 0.9979, 0.3326, 0.5333], ["N", 0.0, 0.5, 0.5198], ["N", 0.1667, 0.8333, 0.5198], ["N", 0.0, 0.0, 0.5198], ["N", 0.1667, 0.3333, 0.5198], ["N", 0.3333, 0.6667, 0.5198], ["N", 0.3333, 0.1667, 0.5198], ["N", 0.5, 0.5, 0.5198], ["N", 0.6667, 0.8333, 0.5198], ["N", 0.5, 0.0, 0.5198], ["N", 0.6667, 0.3333, 0.5198], ["N", 0.8333, 0.6667, 0.5198], ["N", 0.8333, 0.1667, 0.5198], ["Ga", 0.0, 0.5, 0.4788], ["Ga", 0.1667, 0.8333, 0.4788], ["Ga", 0.0, 0.0, 0.4788], ["Ga", 0.1667, 0.3333, 0.4788], ["Ga", 0.3333, 0.6667, 0.4788], ["Ga", 0.3333, 0.1667, 0.4788], ["Ga", 0.5, 0.5, 0.4788], ["Ga", 0.6667, 0.8333, 0.4788], ["Ga", 0.5, 0.0, 0.4788], ["Ga", 0.6667, 0.3333, 0.4788], ["Ga", 0.8333, 0.6667, 0.4788], ["Ga", 0.8333, 0.1667, 0.4788], ["N", 0.1667, 0.6667, 0.4654], ["N", 0.3333, 1.0, 0.4654], ["N", 0.1667, 0.1667, 0.4654], ["N", 0.3333, 0.5, 0.4654], ["N", 0.5, 0.8333, 0.4654], ["N", 0.5, 0.3333, 0.4654], ["N", 0.6667, 0.6667, 0.4654], ["N", 0.8333, 1.0, 0.4654], ["N", 0.6667, 0.1667, 0.4654], ["N", 0.8333, 0.5, 0.4654], ["N", 0.0, 0.8333, 0.4654], ["N", 1.0, 0.3333, 0.4654], ["Ga", 0.1667, 0.6667, 0.4244], ["Ga", 0.3333, 1.0, 0.4244], ["Ga", 0.1667, 0.1667, 0.4244], ["Ga", 0.3333, 0.5, 0.4244], ["Ga", 0.5, 0.8333, 0.4244], ["Ga", 0.5, 0.3333, 0.4244], ["Ga", 0.6667, 0.6667, 0.4244], ["Ga", 0.8333, 1.0, 0.4244], ["Ga", 0.6667, 0.1667, 0.4244], ["Ga", 0.8333, 0.5, 0.4244], ["Ga", 0.0, 0.8333, 0.4244], ["Ga", 1.0, 0.3333, 0.4244], ["N", 0.0, 0.5, 0.411], ["N", 0.1667, 0.8333, 0.411], ["N", 0.0, 0.0, 0.411], ["N", 0.1667, 0.3333, 0.411], ["N", 0.3333, 0.6667, 0.411], ["N", 0.3333, 0.1667, 0.411], ["N", 0.5, 0.5, 0.411], ["N", 0.6667, 0.8333, 0.411], ["N", 0.5, 0.0, 0.411], ["N", 0.6667, 0.3333, 0.411], ["N", 0.8333, 0.6667, 0.411], ["N", 0.8333, 0.1667, 0.411], ["Ga", 0.0, 0.5, 0.37], ["Ga", 0.1667, 0.8333, 0.37], ["Ga", 0.0, 0.0, 0.37], ["Ga", 0.1667, 0.3333, 0.37], ["Ga", 0.3333, 0.6667, 0.37], ["Ga", 0.3333, 0.1667, 0.37], ["Ga", 0.5, 0.5, 0.37], ["Ga", 0.6667, 0.8333, 0.37], ["Ga", 0.5, 0.0, 0.37], ["Ga", 0.6667, 0.3333, 0.37], ["Ga", 0.8333, 0.6667, 0.37], ["Ga", 0.8333, 0.1667, 0.37], ["N", 0.1667, 0.6667, 0.3566], ["N", 0.3333, 1.0, 0.3566], ["N", 0.1667, 0.1667, 0.3566], ["N", 0.3333, 0.5, 0.3566], ["N", 0.5, 0.8333, 0.3566], ["N", 0.5, 0.3333, 0.3566], ["N", 0.6667, 0.6667, 0.3566], ["N", 0.8333, 1.0, 0.3566], ["N", 0.6667, 0.1667, 0.3566], ["N", 0.8333, 0.5, 0.3566], ["N", 0.0, 0.8333, 0.3566], ["N", 1.0, 0.3333, 0.3566], ["H", 0.3333, 1.0, 0.3353], ["H", 0.1667, 0.1667, 0.3353], ["H", 0.3333, 0.5, 0.3353], ["H", 0.5, 0.8333, 0.3353], ["H", 0.6667, 0.6667, 0.3353], ["H", 0.6667, 0.1667, 0.3353], ["H", 0.8333, 0.5, 0.3353], ["H", 0.0, 0.8333, 0.3353], ["H", 1.0, 0.3333, 0.3353], ["Ga", 0.9967, 0.4958, 0.0035], ["Ga", 0.1661, 0.8289, 0.0012], ["Ga", 0.0015, 0.0059, 0.9998], ["Ga", 0.1676, 0.3373, 0.001], ["Ga", 0.3303, 0.6625, 0.9968], ["Ga", 0.3332, 0.1628, 0.9952], ["Ga", 0.5005, 0.4964, 0.9974], ["Ga", 0.6672, 0.8284, 0.9957], ["Ga", 0.4978, 0.9969, 0.0054], ["Ga", 0.6704, 0.3386, 0.9993], ["Ga", 0.8365, 0.6722, 0.0005], ["Ga", 0.8375, 0.1606, 0.0054], ["N", 0.1675, 0.6625, 0.0139], ["N", 0.3332, 0.9995, 0.0137], ["N", 0.173, 0.1717, 0.0126], ["N", 0.3364, 0.503, 0.0129], ["N", 0.4983, 0.8292, 0.0112], ["N", 0.499, 0.3267, 0.0121], ["N", 0.6652, 0.6641, 0.013], ["N", 0.8266, 0.9921, 0.015], ["N", 0.6687, 0.1663, 0.0119], ["N", 0.8329, 0.5023, 0.0146], ["N", 0.0054, 0.8391, 0.014], ["N", 0.9978, 0.3291, 0.0155], ["Ga", 0.1682, 0.6667, 0.0544], ["Ga", 0.3317, 0.0011, 0.0546], ["Ga", 0.1683, 0.1674, 0.0535], ["Ga", 0.3349, 0.5011, 0.0535], ["Ga", 0.5001, 0.8301, 0.0536], ["Ga", 0.4986, 0.3324, 0.053], ["Ga", 0.6658, 0.6658, 0.0534], ["Ga", 0.8321, 0.9969, 0.055], ["Ga", 0.6672, 0.1683, 0.055], ["Ga", 0.8328, 0.5011, 0.0548], ["Ga", 0.0003, 0.8341, 0.0543], ["Ga", 0.0011, 0.3334, 0.0558], ["N", 0.0, 0.5, 0.0678], ["N", 0.1667, 0.8333, 0.0678], ["N", 0.0, 0.0, 0.0678], ["N", 0.1667, 0.3333, 0.0678], ["N", 0.3333, 0.6667, 0.0678], ["N", 0.3333, 0.1667, 0.0678], ["N", 0.5, 0.5, 0.0678], ["N", 0.6667, 0.8333, 0.0678], ["N", 0.5, 0.0, 0.0678], ["N", 0.6667, 0.3333, 0.0678], ["N", 0.8333, 0.6667, 0.0678], ["N", 0.8333, 0.1667, 0.0678], ["Ga", 0.0, 0.5, 0.1088], ["Ga", 0.1667, 0.8333, 0.1088], ["Ga", 0.0, 0.0, 0.1088], ["Ga", 0.1667, 0.3333, 0.1088], ["Ga", 0.3333, 0.6667, 0.1088], ["Ga", 0.3333, 0.1667, 0.1088], ["Ga", 0.5, 0.5, 0.1088], ["Ga", 0.6667, 0.8333, 0.1088], ["Ga", 0.5, 0.0, 0.1088], ["Ga", 0.6667, 0.3333, 0.1088], ["Ga", 0.8333, 0.6667, 0.1088], ["Ga", 0.8333, 0.1667, 0.1088], ["N", 0.1667, 0.6667, 0.1222], ["N", 0.3333, 1.0, 0.1222], ["N", 0.1667, 0.1667, 0.1222], ["N", 0.3333, 0.5, 0.1222], ["N", 0.5, 0.8333, 0.1222], ["N", 0.5, 0.3333, 0.1222], ["N", 0.6667, 0.6667, 0.1222], ["N", 0.8333, 1.0, 0.1222], ["N", 0.6667, 0.1667, 0.1222], ["N", 0.8333, 0.5, 0.1222], ["N", 0.0, 0.8333, 0.1222], ["N", 1.0, 0.3333, 0.1222], ["Ga", 0.1667, 0.6667, 0.1632], ["Ga", 0.3333, 1.0, 0.1632], ["Ga", 0.1667, 0.1667, 0.1632], ["Ga", 0.3333, 0.5, 0.1632], ["Ga", 0.5, 0.8333, 0.1632], ["Ga", 0.5, 0.3333, 0.1632], ["Ga", 0.6667, 0.6667, 0.1632], ["Ga", 0.8333, 1.0, 0.1632], ["Ga", 0.6667, 0.1667, 0.1632], ["Ga", 0.8333, 0.5, 0.1632], ["Ga", 0.0, 0.8333, 0.1632], ["Ga", 1.0, 0.3333, 0.1632], ["N", 0.0, 0.5, 0.1766], ["N", 0.1667, 0.8333, 0.1766], ["N", 0.0, 0.0, 0.1766], ["N", 0.1667, 0.3333, 0.1766], ["N", 0.3333, 0.6667, 0.1766], ["N", 0.3333, 0.1667, 0.1766], ["N", 0.5, 0.5, 0.1766], ["N", 0.6667, 0.8333, 0.1766], ["N", 0.5, 0.0, 0.1766], ["N", 0.6667, 0.3333, 0.1766], ["N", 0.8333, 0.6667, 0.1766], ["N", 0.8333, 0.1667, 0.1766], ["Ga", 0.0, 0.5, 0.2176], ["Ga", 0.1667, 0.8333, 0.2176], ["Ga", 0.0, 0.0, 0.2176], ["Ga", 0.1667, 0.3333, 0.2176], ["Ga", 0.3333, 0.6667, 0.2176], ["Ga", 0.3333, 0.1667, 0.2176], ["Ga", 0.5, 0.5, 0.2176], ["Ga", 0.6667, 0.8333, 0.2176], ["Ga", 0.5, 0.0, 0.2176], ["Ga", 0.6667, 0.3333, 0.2176], ["Ga", 0.8333, 0.6667, 0.2176], ["Ga", 0.8333, 0.1667, 0.2176], ["N", 0.1667, 0.6667, 0.231], ["N", 0.3333, 1.0, 0.231], ["N", 0.1667, 0.1667, 0.231], ["N", 0.3333, 0.5, 0.231], ["N", 0.5, 0.8333, 0.231], ["N", 0.5, 0.3333, 0.231], ["N", 0.6667, 0.6667, 0.231], ["N", 0.8333, 1.0, 0.231], ["N", 0.6667, 0.1667, 0.231], ["N", 0.8333, 0.5, 0.231], ["N", 0.0, 0.8333, 0.231], ["N", 1.0, 0.3333, 0.231], ["H", 0.3333, 1.0, 0.2523], ["H", 0.1667, 0.1667, 0.2523], ["H", 0.3333, 0.5, 0.2523], ["H", 0.5, 0.8333, 0.2523], ["H", 0.6667, 0.6667, 0.2523], ["H", 0.6667, 0.1667, 0.2523], ["H", 0.8333, 0.5, 0.2523], ["H", 0.0, 0.8333, 0.2523], ["H", 1.0, 0.3333, 0.2523], ["O", 0.3105, 0.6453, 0.9572], ["O", 0.9539, 0.0315, 0.7877], ["N", 0.0063, 0.677, 0.6708], ["Ta", 0.1401, 0.5111, 0.9406], ["O", 0.6479, 0.9534, 0.6981], ["O", 0.2371, 0.8555, 0.8942], ["O", 0.4867, 0.471, 0.9603], ["Ta", 0.1853, 0.6682, 0.6529], ["N", 0.7038, 0.2511, 0.8218], ["O", 0.981, 0.4746, 0.9656], ["N", 0.7274, 0.5066, 0.9137], ["O", 0.6892, 0.5732, 0.6845], ["Ta", 0.5684, 0.1685, 0.8499], ["O", 0.1909, 0.2384, 0.841], ["N", 0.8652, 0.6961, 0.9614], ["O", 0.1724, 0.4462, 0.7375], ["O", 0.8342, 0.7057, 0.6252], ["N", 0.841, 0.1911, 0.6325], ["O", 0.3786, 0.3352, 0.6165], ["Ta", 0.6536, 0.9905, 0.7398], ["O", 0.0756, 0.9173, 0.9247], ["Ta", 0.3109, 0.9321, 0.7626], ["La", 0.6556, 0.0057, 0.9034], ["O", 0.0004, 0.5091, 0.6244], ["N", 0.308, 0.7039, 0.8429], ["Ta", 0.9822, 0.6895, 0.7576], ["La", 0.7876, 0.0246, 0.8166], ["O", 0.9823, 0.1453, 0.7042], ["O", 0.6263, 0.754, 0.8242], ["La", 0.5411, 0.2707, 0.9225], ["La", 0.6524, 0.528, 0.8307], ["O", 0.9097, 0.5149, 0.7304], ["Ta", 0.1696, 0.6094, 0.8083], ["O", 0.0257, 0.4955, 0.8318], ["La", 0.5546, 0.6056, 0.9213], ["O", 0.1231, 0.8144, 0.8406], ["Ta", 0.0052, 0.8213, 0.6438], ["O", 0.1731, 0.7881, 0.734], ["La", 0.5676, 0.9784, 0.656], ["O", 0.2283, 0.248, 0.7611], ["O", 0.5251, 0.964, 0.8554], ["Ta", 0.3524, 0.3273, 0.867], ["La", 0.2986, 0.6798, 0.7181], ["O", 0.1588, 0.4234, 0.91], ["Ta", 0.2969, 0.8663, 0.8572], ["N", 0.442, 0.5244, 0.8579], ["Ta", 0.849, 0.5332, 0.9421], ["O", 0.7957, 0.8078, 0.9069], ["O", 0.4577, 0.0136, 0.9265], ["Ta", 0.854, 0.5695, 0.6957], ["O", 0.7048, 0.3574, 0.9612], ["O", 0.0118, 0.5632, 0.9179], ["O", 0.9178, 0.207, 0.8502], ["La", 0.7666, 0.8213, 0.689], ["O", 0.0483, 0.0049, 0.6227], ["O", 0.3541, 0.0492, 0.8442], ["N", 0.6703, 0.2123, 0.885], ["Ta", 0.8621, 0.8617, 0.9441], ["La", 0.0274, 0.0385, 0.7428], ["La", 0.962, 0.3364, 0.7117], ["N", 0.0081, 0.9307, 0.6758], ["O", 0.6451, 0.8528, 0.6298], ["La", 0.1557, 0.2034, 0.9329], ["N", 0.9408, 0.9615, 0.8498], ["N", 0.3309, 0.8031, 0.6752], ["O", 0.9244, 0.1088, 0.904], ["O", 0.8047, 0.6153, 0.7794], ["La", 0.6525, 0.7077, 0.7699], ["N", 0.314, 0.1191, 0.9562], ["Ta", 0.2592, 0.9476, 0.9356], ["O", 0.2872, 0.2084, 0.6769], ["La", 0.2672, 0.9845, 0.6902], ["O", 0.8304, 0.579, 0.8566], ["N", 0.2522, 0.5036, 0.797], ["O", 0.2956, 0.6404, 0.6252], ["Ta", 0.3024, 0.4504, 0.7647], ["La", 0.9674, 0.7873, 0.8805], ["O", 0.1419, 0.3663, 0.964], ["O", 0.7828, 0.1805, 0.7468], ["N", 0.5044, 0.313, 0.8535], ["La", 0.1441, 0.025, 0.8157], ["O", 0.1887, 0.1495, 0.8876], ["La", 0.8979, 0.4076, 0.8701], ["O", 0.471, 0.434, 0.7784], ["Ta", 0.8357, 0.3592, 0.6421], ["O", 0.2045, 0.8186, 0.964], ["N", 0.7983, 0.3786, 0.6808], ["O", 0.4008, 0.3622, 0.9067], ["Ta", 0.0171, 0.132, 0.8684], ["O", 0.7569, 0.88, 0.7352], ["O", 0.643, 0.9199, 0.7768], ["N", 0.9732, 0.0378, 0.9632], ["Ta", 0.4125, 0.2409, 0.7607], ["O", 0.4454, 0.6182, 0.7451], ["N", 0.6752, 0.3448, 0.6251], ["Ta", 0.48, 0.7084, 0.8517], ["O", 0.2942, 0.0826, 0.735], ["O", 0.5321, 0.7713, 0.8888], ["La", 0.5158, 0.3364, 0.6618], ["O", 0.8866, 0.7291, 0.7237], ["O", 0.0885, 0.8797, 0.7728], ["La", 0.0839, 0.1642, 0.66], ["O", 0.5937, 0.3115, 0.7478], ["N", 0.0322, 0.5749, 0.778], ["O", 0.1364, 0.5153, 0.6791], ["N", 0.459, 0.9398, 0.74], ["O", 0.2873, 0.8044, 0.7906], ["N", 0.3814, 0.104, 0.7868], ["La", 0.7856, 0.3637, 0.7774], ["N", 0.1732, 0.8288, 0.6286], ["O", 0.4746, 0.1152, 0.667], ["N", 0.6785, 0.8198, 0.9569]]}, "definitions": "The barrier for holes is the channel's valence edge less the insulator's, and that for electrons is the insulator's conduction edge less the channel's. By our own rule, the glass's valence edge passes over one filled level for every 20 anions, which in oxides usually puts it 0.2 to 0.7 eV under the highest, and with nitrogen can put it further. Its conduction edge passes over up to as many empty levels that are spread over fewer than ten atoms.", "run_times": ["r²SCAN and HSE06 on the channel's crystal (4 atoms): 11 s on 16 vCPUs (Intel Xeon).", "melt, quench and vibrations of the glass with PET-MAD, 6 runs (93 atoms): 2,244 to 2,349 s each on 4 vCPUs (AMD EPYC).", "r²SCAN relaxation of the glass in the DFT code, 6 runs (93 atoms): 164 to 508 s each on 16 vCPUs (AMD EPYC, Intel Xeon).", "levels of the glass in the DFT code, once with HSE06 and twice with dielectric-dependent PBE0, 6 runs (93 atoms): 208 to 1,402 s each on 16 vCPUs (AMD EPYC, Intel Xeon).", "melt and quench of the insulator on the channel with PET-MAD, 10 runs (280 atoms): 1,127 to 1,968 s each on 16 vCPUs (AMD EPYC).", "r²SCAN relaxation of the stack in the DFT code, 10 runs (370 atoms): 509 to 1,517 s each on 16 vCPUs (AMD EPYC, Intel Xeon)."]}